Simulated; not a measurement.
{"formula": "P4ON6", "space_group": "Pnnm", "property": "point defect", "of": {"defect": "C on N's site", "site": ["N", "4g", 0.1021, 0.137, 0]}, "method": {"name": "HSE06 supercell at one k-point, with the atoms held where r²SCAN left them after a search in PBEsol, and corrected for its size", "program": "VASP 6.6.1, with our DFT code for the band gap and the permittivities, and pydefect 0.10.1 for the correction", "known_error": "Only two deep acceptors' levels were checked, which were 0.06 and 0.13 eV deeper than measured."}, "notes": ["Charges from +1 to −1 were calculated, in a supercell of 88 atoms whose images lie 11.5 Å apart. There, at one mean-value k-point, away from Γ, VASP relaxed eleven defect structures with PBEsol, and then, with r²SCAN, the best at each charge that the defect held. A relaxation stops, often at its first step in the second functional, once it is predicted to gain under 4 meV more in the first or 8 meV in the second, and that gain is counted. One that runs out of steps may have up to 50 meV left. The size correction (after Kumagai and Oba) uses a static permittivity of 6.0 to 7.6 by axis. Of two sites it is on the one that is lowest at a charge of −1, by 0.99 eV in PBEsol. Its other charges were started only there, and on another site its levels may differ.", "Only the nearest neighbours are listed, so longer bonds may be left out.", "The remaining notes are on the crystal's structure and ground state.", "The gap in r²SCAN is typically 20 to 30% too narrow, by our tests."], "caution": "Some of these results are doubtful; see the notes after them.", "values": {"host_band_gap_eV": 6.02, "stable_charges": null, "transition_levels": [{"charges": "+1/0", "above_valence_band_eV": null, "below_conduction_band_eV": null}, {"charges": "0/-1", "above_valence_band_eV": 2.04, "below_conduction_band_eV": 3.98}]}, "structure": {"cell": {"a": 6.115, "b": 6.859, "c": 6.839}, "sites": [["P", "4e", 0, 0, 0.1859], ["P", "4g", 0.2057, 0.36, 0], ["O", "2c", 0, 0.5, 0], ["N", "4g", 0.1021, 0.137, 0], ["N", "8h", 0.1754, 0.8795, 0.2986]], "relaxed_in": "r²SCAN", "starting_structure": "a calculated one from the Materials Project"}, "ground_state": {"method": "r²SCAN", "program": "our DFT code", "energy_above_hull_meV_per_atom": 0, "magnetic_order": "none"}, "notes_on_the_results": {"notes": ["VASP then ran HSE06 on three of the defect's structures and on the perfect cell, with the atoms held. Those are the states that were stable in r²SCAN or might become so, and the hybrid hasn't tested any other charge. The valence-band top is the perfect cell's highest level, moved by r²SCAN's step from its k-point to the true top, and the gap of 6.0 eV is HSE06's by our DFT code.", "The study in r²SCAN has these doubts. At a charge of +1, but for the move of the valence-band top to HSE06's, holes are bound hardly more deeply than in the perfect crystal, if at all, and may lie on the host. So that charge isn't counted. Whether a charge more positive than 0 is stable isn't known, since that turns on an energy that this method can't give. The hybrid ran only on its structures, so a level beside a charge of +1 isn't settled here either.", "As the Fermi level rises through the gap, the defect's charge seems to go from +1 to 0, then −1. (+1/0) isn't settled, and came out 0.11 eV above the valence-band top and 5.91 eV below the conduction-band bottom. (0/−1) lies 2.04 eV above the valence-band top and 3.98 eV below the conduction-band bottom.", "Counting from the valence-band top, the study from r²SCAN's energies, in the same gap, has (+1/0) at 0.47 eV; (0/−1) at 2.20 eV. Not all of that study's levels are settled.", "At a charge of −1, it has 3 P at 1.67 to 1.72 Å, where N had 3 P at 1.66 to 1.70 Å. At a charge of 0, with one unpaired electron and 62% of the atoms' spin on one C, it has 3 P at 1.74 to 1.77 Å, where N had 3 P at 1.66 to 1.70 Å. At a charge of +1, it has 3 P at 1.77 Å, where N had 3 P at 1.66 to 1.70 Å.", "At a charge of +1, HSE06 leaves a force of 0.7 eV/Å, net of any in the perfect cell, on an atom, so that state might gain up to some tenths of an eV by relaxing.", "HSE06 often makes so wide a gap too narrow, by a few tenths of an eV or, in the widest, by over 2 eV, so levels may lie further from one edge or both than is given, and one just inside the true gap may be missed."]}, "run_times": {"this_property": ["Our DFT code, r²SCAN single point (22 atoms, 36 k-points): 8 s on 4 vCPUs (AMD EPYC).", "Our DFT code, HSE06 single point with band energies (22 atoms, 3×3×3 k-mesh, bands at 7 k-points): 84 s on 16 vCPUs (AMD EPYC).", "Our DFT code, r²SCAN single point with band energies (22 atoms, 90 k-points, bands at 4 k-points): 13 s on 4 vCPUs (AMD EPYC).", "Our DFT code, r²SCAN DFPT Γ-point phonons, permittivity and Born charges with their ground state (22 atoms, 36 k-points, further k-points of its own for the field's response): 30 s on 16 vCPUs (AMD EPYC).", "pydefect, finite-size charge corrections, 12 runs: 2 s each on 4 vCPUs (AMD EPYC), summing to 24 s.", "Its runs, timed or not, include those on the perfect crystal, and the semilocal search for the defect's structures."]}}